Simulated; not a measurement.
{"formula": "SrNdCuS3", "space_group": "Pnma", "property": "surface energy and band edges", "of": {"face": "(1 0 0)", "termination": "S, with Nd at 0.73 Å and S at 1.70 Å beneath it as cut"}, "method": {"name": "r²SCAN on a slab, with HSE06 for the band edges that are marked so", "program": "our DFT code", "known_error": "In our tests on ten faces, ionisation energies were on average 0.4 eV off in HSE06 and 0.8 in r²SCAN, and up to 1.1 and 1.7 too low (MgO), and seven faces' affinities 0.3 and 0.4 eV off on average, and up to 0.9 and 1.2; the surface energy is untested."}, "notes": ["The band edges are the crystal's own, and leave out the face's states in the gap.", "The cut isn't flat, but goes round some atoms.", "The cut breaks 7.7 Sr–S (3.08 Å), 3.9 Cu–S (2.33 Å) and 3.9 Nd–S (2.85 Å) bonds per nm², besides 7.7 Nd–Cu (3.38 Å) contacts, for the two new faces together.", "The band edges leave out the 4f levels of Nd, which may really lie in the gap and set the ionisation energy or the affinity.", "The slab is bare and stoichiometric. A learned potential (PET-OMat) chose its cut and starting positions, from which r²SCAN relaxed it, with its middle held. A reconstruction may have been missed.", "The remaining notes are on the crystal's structure and ground state.", "Nd is calculated as trivalent, with its 4f electrons held in the core, so their moment and levels are left out. Its PAW file is pslibrary's, regenerated with an added f projector that was set by agreement with VASP.", "r²SCAN puts Cu's and Ag's filled d levels too high, so such a compound's gap is typically 0.6 to 1.1 eV too narrow, and can close."], "caution": "The crystal's structure or ground state is in some doubt; see the notes after the results.", "values": {"surface_energy_J_per_m2": 0.73, "ionisation_energy_eV": 5.17, "electron_affinity_eV": 3.75, "ionisation_energy_hse06_eV": 5.74, "electron_affinity_hse06_eV": 3.63, "gap_at_face_eV": 1.11, "filled_surface_states_above_valence_top_eV": 0.31, "tensile_surface_stress_averaged_over_directions_N_per_m": -0.1, "outer_atoms_move_out_from_slab_middle_A": {"S": -0.25}}, "structure": {"cell": {"a": 10.662, "b": 4.006, "c": 12.937}, "sites": [["Sr", "4c", 0.2089, 0.25, 0.0036], ["Nd", "4c", 0.4819, 0.25, 0.769], ["Cu", "4c", 0.2695, 0.25, 0.2772], ["S", "4c", 0.1098, 0.25, 0.3996], ["S", "4c", 0.2399, 0.25, 0.6745], ["S", "4c", 0.4502, 0.25, 0.379]], "relaxed_in": "r²SCAN", "starting_structure": "a calculated one from the Materials Project", "slab": {"atoms": 48, "thickness_A": 21.3, "surface_cell": {"a": 4.01, "b": 12.94, "gamma": 90.0}}}, "ground_state": {"method": "r²SCAN", "program": "our DFT code", "energy_above_hull_meV_per_atom": 0, "magnetic_order_without_4f_moments": "none"}, "notes_on_the_results": {"notes": ["The remaining notes are on the crystal's structure and ground state.", "Learned potentials relaxed some other structures of this formula and put them higher, and DFT didn't calculate them, so one may still be lower."]}, "run_times": {"this_property": ["The learned potential PET-OMat, first guess at the structure, which DFT may not use (24 atoms): 9 s on 4 vCPUs (AMD EPYC).", "The learned potential PET-OMat, screening and relaxations of candidate slabs, 3 runs (at most 128 atoms): from 53 s (1 face) to 6.0 min (14 faces) on 16 vCPUs (AMD EPYC), summing to 7.8 min.", "Our DFT code, r²SCAN relaxation in a fixed cell, 6 runs (cell with vacuum): from 20 s (24 atoms, 8 k-points, 6 steps) to 1.9 min (72 atoms, 12 k-points, 6 steps) on 16 vCPUs (AMD EPYC), summing to 4.5 min.", "Our DFT code, r²SCAN single point, 6 runs: from 14 s (24 atoms, 70 k-points) to 71 s (72 atoms, 14 k-points, cell with vacuum) on 16 vCPUs (AMD EPYC), summing to 3.0 min.", "Our DFT code, r²SCAN single point, 6 runs (24 atoms): from 18 s (3 k-points, cell with vacuum) to 35 s (10 k-points, cell with vacuum) on 4 vCPUs (AMD EPYC), summing to 2.6 min.", "Our DFT code, r²SCAN single point with band energies, 3 runs (bands at 21 k-points, cell with vacuum): from 48 s (48 atoms, 10 k-points) to 2.1 min (72 atoms, 14 k-points) on 16 vCPUs (AMD EPYC), summing to 3.9 min.", "Our DFT code, r²SCAN single point with band energies, 2 runs (24 atoms, bands at 1 k-point): 19 s (12 k-points) and 31 s (32 k-points) on 4 vCPUs (AMD EPYC).", "Our DFT code, HSE06 single point (24 atoms, 32 k-points): 3.2 min on 32 vCPUs (AMD EPYC).", "Our DFT code, HSE06 single point, 3 runs (cell with vacuum): from 2.6 min (24 atoms, 3 k-points) to 62 min (48 atoms, 4 k-points) on 16 vCPUs (AMD EPYC), summing to 72 min.", "Together these used 26 vCPU-hours.", "These runs were for 3 cuts of its faces together."]}}